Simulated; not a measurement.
{"formula": "LaRh2Bi", "space_group": "R-3m", "property": "electric field gradients and quadrupole couplings", "method": {"name": "r²SCAN", "program": "dft", "known_error": "In our tests on 74 crystals, 83 quadrupole couplings of various elements lay typically 10% from the measured ones, and within 25% four times in five, though small ones can be far off."}, "notes": ["The gradients are for atoms at rest. Vzz is the tensor's principal value of largest size. A coupling is the size of eQVzz/h, for the isotope's tabulated quadrupole moment Q (Stone, IAEA, INDC(NDS)-0833, 2021, and for Bi arXiv:2503.19488). The gradients are calculated with harder PAW data than usual, which can change the gradients at elements other than Bi by about a tenth.", "Spin–orbit coupling is left out, which can move the gradients at and beside Bi. In our tests it moved some heavy elements' by next to nothing, and Bi's in Bi₂Se₃ by over half."], "caution": "Some of these results are doubtful; see the notes after them.", "structure": {"cell": {"a": 4.68, "c": 14.179}, "sites": [["La", "3a", 0, 0, 0], ["Rh", "6c", 0, 0, 0.205], ["Bi", "3b", 0, 0, 0.5]], "relaxed_in": "r²SCAN", "starting_structure": "a calculated one from the Alexandria database"}, "values": {"sites": {"La": {"Vzz_1e21_V_per_m2": -11.3, "asymmetry": 0.0, "isotope": "139La", "quadrupole_coupling_size_MHz": 56.4, "highest_NQR_line_MHz": 12.1}, "Rh": {"Vzz_1e21_V_per_m2": 8.23, "asymmetry": 0.0}, "Bi": {"Vzz_1e21_V_per_m2": 22.0, "asymmetry": 0.0, "Vzz_axis": "along c", "isotope": "209Bi", "quadrupole_coupling_size_MHz": 225, "highest_NQR_line_MHz": 37.4}}}, "ground_state": {"method": "r²SCAN", "program": "dft", "energy_above_hull_meV_per_atom": 111, "magnetic_order": "none"}, "notes_on_the_results": {"notes": ["By Löwdin's projections, Bi's p orbital along the axis of Vzz holds 1.14 electrons, and the two across it 1.13 each on average. These counts move charge from anions to cations, so they compare only between sites with like neighbours, and to about 0.03 electron. In our tests an imbalance of under 0.2 electron followed the gradient poorly.", "At La and Rh, a coarser mesh of k-points may change the gradient by up to a quarter, or by 0.04 × 10²¹ V/m² where it is small."]}, "run_times": {"this_property": ["r²SCAN single point with electric field gradients, 2 runs (4 atoms, 800 eV cutoff): 29 s (5,488 k-points) and 90 s (12,096 k-points) on 16 vCPUs (Intel Xeon).", "r²SCAN single point (4 atoms, 14×14×14 k-mesh): 71 s on 4 vCPUs (Intel Xeon).", "Together these used 36 vCPU-minutes."]}}